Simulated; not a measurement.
{"material": "amorphous Zr₆₀Y₄₀ oxide", "family": "amorphous high-κ oxides", "design": {"base": "Y", "second": "Zr", "second_percent": 60, "third": null, "third_percent": 0, "fourth": null, "fourth_percent": 0, "nitrogen": 0}, "nominal_atomic_percent": {"O": 64.29, "Y": 14.29, "Zr": 21.43}, "method": "One cell of this glass, which learned potentials quenched from the melt and DFT then relaxed. One cell's values scatter about the glass's. Springs kept the hot anions from pairing. So fast a quench leaves more disorder than a real glass has, and the composition may really crystallise or unmix. VASP then calculated the cells in r²SCAN+rVV10 at one k-point, without spin. A cell counts as relaxed if no force is over 0.15 eV/Å. A learned potential proposes how the ions follow a strain or a field, and directions in which it slides are pinned. That can leave one cell's modulus a fifth too high. The moduli are Voigt's averages, an upper bound. Neighbours are counted within 1.32 times the cation's usual distance to its three nearest anions, and their means are over the cations. The mean bond length averages each kind of bond's median. The formation energy is from the elements' crystals and molecules, whose runs had their own cutoff and k-meshes, with no correction. The electrons' responses are plain r²SCAN's. The spectrum is of independent electrons on a finer mesh, with the empty bands raised by HSE06's shift. Tauc's line is fitted where α is 30,000 to 200,000 per cm, and no gap is given where it ends well below the cells' lowest transitions. The index is at 633 nm, from ε∞ in a finite field, with that spectrum's dispersion.", "check_against_measurements": {"summary": "Against measurements on dense films and bulk glasses of oxides and oxynitrides, this method's mean error, and its root-mean-square error in a change, were: density 1% low and 5% (45 cases); Young's modulus 18% low and 21% (29 cases); index 1% high and 3% (34 cases); dielectric constant κ 3% low and 37% (76 cases); Tauc gap 13% low and 23% (31 cases, and 1 with no value). Over amorphous materials of all sorts, they were 1% high and 2% for 50 bond lengths, and 1% high and 13% for 53 coordination numbers. No formation energy or thermal conductivity was compared.", "properties": {"density": {"bar": "met", "least_change_taken_as_resolved": "12%"}, "Young's modulus": {"bar": "missed, with an error in a change of 21% (23% among films), against a bar of 11% and 64% for predicting no change", "least_change_taken_as_resolved": "26%"}, "refractive index": {"bar": "missed, with an error in a change of 4.1% among films, against a bar of 3.5% and 19% for predicting no change", "least_change_taken_as_resolved": "7%"}, "dielectric constant κ": {"bar": "missed, with an error in a change of 37% (45% among films), against a bar of 15% and 90% for predicting no change", "least_change_taken_as_resolved": "57%"}, "Tauc gap": {"bar": "missed, with an error in a change of 23%, against a bar of 9% and 39% for predicting no change", "least_change_taken_as_resolved": "26%"}, "mean bond length": {"bar": "missed, with an error in a change of 2.7% among films, against a bar of 2% and 22% for predicting no change", "least_change_taken_as_resolved": "4%"}, "mean coordination number": {"bar": "missed, with an error in a change of 13% (15% among films), against a bar of 10% and 69% for predicting no change", "least_change_taken_as_resolved": "17%"}}}, "known_limit": "In the comparison with measurements, five of nine films with much La or Zr had a calculated κ of 1.6 to 1.8 times the measured one, though two of LaLuO₃ had a third too little. So a rise in κ that comes from adding either may not be real.", "atoms_in_the_cell": {"O": 63, "Y": 14, "Zr": 21}, "density_g_per_cm3": 5.455, "youngs_modulus_gpa": 137.785, "mean_coordination": 6.486, "mean_bond_length_angstrom": 2.194, "formation_energy_ev_per_atom": -3.758, "static_dielectric_constant": 21.969, "refractive_index": 2.122, "tauc_gap_ev": 5.151, "bulk_modulus_gpa": 118.216, "shear_modulus_gpa": 52.761, "electronic_dielectric_constant": 4.36, "hse06_gap_between_levels_at_gamma_ev": 5.322, "failures": [], "structure_from_the_learned_potential": {"cubic_cell_side_angstrom": 10.843, "positions_angstrom": {"O": [[7.353, 1.92, 4.263], [2.569, 4.255, 6.111], [2.899, 0.108, 0.043], [9.833, 6.919, 8.04], [8.589, 8.776, 2.921], [1.736, 2.458, 2.92], [4.853, 2.293, 5.519], [7.608, 1.955, 8.463], [9.218, 6.118, 2.161], [2.529, 7.322, 5.947], [8.465, 5.273, 4.845], [3.394, 8.51, 9.355], [1.454, 6.359, 8.307], [0.702, 4.997, 2.826], [6.986, 0.278, 6.25], [0.23, 5.614, 5.638], [9.753, 0.268, 5.437], [7.355, 7.196, 10.67], [5.329, 8.569, 7.377], [9.668, 0.29, 2.607], [8.499, 1.34, 10.815], [9.568, 4.292, 8.048], [3.839, 4.46, 3.694], [0.496, 7.785, 3.628], [5.189, 0.539, 8.5], [0.28, 1.947, 10.631], [0.614, 9.201, 6.122], [5.716, 1.923, 0.21], [7.73, 3.955, 2.481], [3.82, 5.493, 9.963], [2.942, 2.981, 0.526], [10.401, 9.789, 9.018], [10.129, 7.116, 10.595], [6.242, 8.708, 4.909], [6.37, 0.061, 2.367], [8.395, 9.625, 0.117], [9.855, 2.932, 4.969], [6.136, 6.008, 5.331], [2.459, 6.983, 1.747], [0.975, 10.504, 3.693], [1.254, 3.778, 8.735], [7.794, 9.883, 8.492], [3.963, 7.201, 3.88], [4.223, 1.476, 3.155], [0.922, 5.241, 0.332], [9.18, 4.324, 10.614], [5.447, 4.657, 1.481], [1.485, 1.887, 5.431], [10.087, 1.75, 7.621], [4.758, 7.659, 0.655], [4.589, 6.029, 7.449], [10.12, 2.799, 2.304], [0.899, 8.894, 0.913], [7.374, 7.347, 8.035], [8.891, 8.307, 5.678], [3.845, 9.965, 5.49], [6.476, 6.75, 2.351], [6.509, 4.701, 9.92], [3.758, 9.68, 2.215], [3.957, 3.178, 8.705], [5.59, 10.075, 0.005], [7.181, 3.522, 6.402], [1.905, 0.437, 7.935]], "Y": [[2.118, 5.787, 4.36], [5.609, 2.401, 7.541], [0.479, 3.515, 6.615], [2.268, 1.851, 9.555], [6.788, 8.842, 1.422], [6.265, 3.963, 4.36], [3.71, 9.995, 7.761], [10.347, 10.588, 0.439], [7.953, 1.676, 2.135], [5.31, 7.136, 9.314], [7.716, 7.157, 4.054], [2.534, 9.096, 4.012], [5.598, 0.211, 4.468], [8.056, 5.51, 7.007]], "Zr": [[2.951, 8.845, 0.438], [0.114, 10.723, 7.357], [10.043, 9.417, 4.098], [8.367, 1.789, 6.073], [6.879, 0.33, 9.797], [0.533, 7.261, 6.699], [7.245, 9.099, 6.699], [9.597, 4.512, 3.403], [4.722, 7.352, 5.818], [3.01, 5.011, 8.126], [4.804, 3.805, 10.627], [8.75, 8.202, 9.447], [0.351, 6.927, 1.58], [7.511, 5.348, 0.823], [9.298, 2.636, 9.442], [0.157, 1.499, 3.828], [1.041, 3.433, 1.266], [10.718, 5.505, 9.419], [4.485, 0.613, 1.335], [4.427, 6.332, 2.094], [3.155, 2.683, 4.483]]}}, "structure_relaxed_by_dft": {"cubic_cell_side_angstrom": 10.826, "positions_angstrom": {"O": [[7.338, 1.913, 4.259], [2.57, 4.25, 6.077], [2.888, 0.1, 0.038], [9.807, 6.902, 8.013], [8.601, 8.744, 2.898], [1.739, 2.426, 2.906], [4.842, 2.29, 5.495], [7.589, 1.954, 8.464], [9.215, 6.103, 2.161], [2.517, 7.319, 5.938], [8.425, 5.252, 4.853], [3.376, 8.475, 9.35], [1.431, 6.339, 8.238], [0.719, 4.966, 2.826], [6.943, 0.296, 6.261], [0.212, 5.578, 5.587], [9.729, 0.264, 5.435], [7.35, 7.192, 10.672], [5.331, 8.577, 7.387], [9.645, 0.294, 2.613], [8.5, 1.33, 10.809], [9.554, 4.289, 8.035], [3.851, 4.472, 3.65], [0.504, 7.753, 3.656], [5.155, 0.524, 8.504], [0.291, 1.948, 10.622], [0.634, 9.202, 6.104], [5.73, 1.919, 0.198], [7.725, 3.955, 2.495], [3.792, 5.48, 9.95], [2.962, 2.965, 0.526], [10.401, 9.759, 9.023], [10.119, 7.108, 10.572], [6.251, 8.715, 4.896], [6.367, 0.069, 2.355], [8.365, 9.626, 0.116], [9.833, 2.931, 4.963], [6.121, 6.019, 5.346], [2.456, 6.954, 1.76], [0.973, 10.486, 3.666], [1.257, 3.778, 8.721], [7.827, 9.898, 8.463], [3.963, 7.202, 3.876], [4.219, 1.478, 3.144], [0.911, 5.229, 0.325], [9.142, 4.319, 10.6], [5.47, 4.648, 1.446], [1.48, 1.883, 5.419], [10.063, 1.752, 7.608], [4.748, 7.637, 0.663], [4.582, 6.042, 7.445], [10.101, 2.798, 2.299], [0.896, 8.875, 0.936], [7.362, 7.357, 8.037], [8.905, 8.292, 5.688], [3.853, 9.915, 5.494], [6.466, 6.728, 2.369], [6.496, 4.729, 9.852], [3.764, 9.672, 2.219], [3.951, 3.172, 8.676], [5.57, 10.047, 0.005], [7.157, 3.507, 6.399], [1.885, 0.44, 7.921]], "Y": [[2.125, 5.787, 4.341], [5.589, 2.362, 7.515], [0.478, 3.512, 6.602], [2.274, 1.844, 9.534], [6.768, 8.827, 1.436], [6.272, 3.971, 4.357], [3.677, 9.963, 7.764], [10.334, 10.577, 0.452], [7.932, 1.687, 2.13], [5.305, 7.128, 9.315], [7.712, 7.153, 4.065], [2.528, 9.081, 4.01], [5.59, 0.209, 4.449], [7.997, 5.492, 7.026]], "Zr": [[2.951, 8.819, 0.455], [0.096, 10.698, 7.349], [10.041, 9.403, 4.088], [8.348, 1.782, 6.07], [6.875, 0.324, 9.792], [0.481, 7.25, 6.635], [7.234, 9.097, 6.701], [9.596, 4.508, 3.419], [4.704, 7.372, 5.816], [3.006, 5.012, 8.105], [4.812, 3.8, 10.586], [8.748, 8.197, 9.438], [0.352, 6.91, 1.574], [7.513, 5.346, 0.821], [9.276, 2.632, 9.432], [0.149, 1.498, 3.82], [1.048, 3.42, 1.265], [10.714, 5.502, 9.382], [4.471, 0.627, 1.318], [4.427, 6.297, 2.108], [3.147, 2.69, 4.468]]}}, "run_times": ["melt and quench on the learned potential PET-MAD-S 1.6 (with VASP's single points, to correct its pressure), 6 runs (98 atoms): 5,860 to 13,284 s each on 4 vCPUs (AMD EPYC).", "r²SCAN+rVV10 relaxation in VASP, 6 runs (98 atoms): 286 to 1,058 s each on 16 vCPUs (AMD EPYC, Intel Xeon).", "r²SCAN response to a field in VASP, 4 runs (98 atoms): 1,063 to 2,286 s each on 16 vCPUs (AMD EPYC, Intel Xeon).", "r²SCAN+rVV10 force constants in VASP, 4 runs (98 atoms): 606 to 839 s each on 16 vCPUs (AMD EPYC, Intel Xeon).", "r²SCAN+rVV10 elastic constants in VASP, 6 runs (98 atoms): 1,017 to 1,591 s each on 16 vCPUs (AMD EPYC).", "HSE06 levels in VASP, 4 runs (98 atoms): 297 to 409 s each on 16 vCPUs (AMD EPYC).", "r²SCAN optical spectrum in VASP, 4 runs (98 atoms): 607 to 1,400 s each on 16 vCPUs (AMD EPYC, Intel Xeon)."]}